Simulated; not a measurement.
{"formula": "C10H14Cu2I2N4Se2", "space_group": "P2_1/c", "property": "doping limits", "method": {"name": "r²SCAN+rVV10 supercells of the charged native defects, at one k-point, corrected for their size, and set against HSE06's band edges", "program": "VASP 6.6.1, with our DFT code for the band edges and the permittivity, and pydefect 0.10.1 for the correction", "known_error": "Where two crystals' limits differed by 0.75 eV or more, the one with the lower value had reached the higher measured carrier density in 26 of 26 p-type pairs, mostly against three oxides, and 36 of 47 n-type ones, and in wide gaps the limits can be too hopeful by 0.7 eV or more."}, "notes": ["A limit is the Fermi level at which the first of these native defects costs nothing, and says nothing of whether a dopant dissolves or is shallow. The growth may be as rich in I as the element is at 0 K, and isn't limited by the hot gas.", "The remaining notes are on the crystal's structure and ground state.", "r²SCAN binds monovalent Cu in halides too weakly against divalent Cu and the metal, by 0.3 to 0.5 eV for each Cu atom in our tests against measurement. So it makes the real CuCl, CuBr and CuI unstable, and halides with less Cu too stable.", "r²SCAN+rVV10 puts Cu's and Ag's filled d levels too high, so such a compound's gap is typically 0.6 to 1.1 eV too narrow, and can close."], "structure": {"cell": {"a": 9.788, "b": 10.547, "c": 7.909, "beta": 102.94}, "sites": [["Cu", "4e", 0.0642, 0.1213, 0.0348], ["C", "4e", 0.0485, 0.5316, 0.9493], ["C", "4e", 0.2384, 0.1262, 0.4576], ["C", "4e", 0.295, 0.5443, 0.1259], ["C", "4e", 0.4098, 0.0313, 0.6495], ["C", "4e", 0.4634, 0.2432, 0.5334], ["N", "4e", 0.1905, 0.0152, 0.5072], ["N", "4e", 0.3733, 0.1358, 0.5443], ["H", "4e", 0.0135, 0.5117, 0.8108], ["H", "4e", 0.0518, 0.634, 0.9702], ["H", "4e", 0.2768, 0.634, 0.182], ["H", "4e", 0.4188, 0.171, 0.0765], ["H", "4e", 0.4331, 0.7234, 0.8864], ["H", "4e", 0.4719, 0.243, 0.8996], ["H", "4e", 0.5136, 0.0214, 0.7307], ["Se", "4e", 0.1381, 0.2454, 0.3057], ["I", "4e", 0.209, 0.591, 0.5619]], "relaxed_in": "r²SCAN+rVV10", "starting_structure": "a measured one from the Crystallography Open Database"}, "values": {"host_band_gap_eV": 3.55, "p_type_limit_above_valence_band_eV": null, "n_type_limit_below_conduction_band_eV": null, "growth_for_these_limits": "the one that needs the least gas", "are_only_lower_bounds": true}, "ground_state": {"method": "r²SCAN+rVV10", "program": "our DFT code", "energy_above_hull_meV_per_atom": 210, "magnetic_order": "none"}, "notes_on_the_results": {"notes": ["The limits are from vacancies of Cu, C, N, H, Se and I; the vacancy of a whole C₁₀N₄H₁₄Se₂ group; interstitial Cu, C, N, H, Se and I; the antisites Cu on C, Cu on N, Cu on H, Cu on Se, Cu on I, C on Cu, C on N, C on H, C on Se, C on I, N on Cu, N on C, N on H, N on Se, N on I, H on Cu, H on C, H on N, H on Se, H on I, Se on Cu, Se on C, Se on N, Se on H, Se on I, I on Cu, I on C, I on N, I on H and I on Se. Of the sites of C and H, only three each were calculated. Net charges are in brackets, with any spin. The elements' usual charges are no guide here, so each is taken with its electrons paired at growing charges of both signs, up to one that is too great for it, and beyond 4 only as far as its ions' full charges lead. Unpaired electrons are tried where one of those states has a level for them. A listed state needn't be the defect's stable one anywhere in the gap, and at a high charge may include carriers that the host traps beside it. A defect that rebuilds its bonds in a way that wasn't calculated may cost less, which would make a limit too hopeful. No group was calculated as an interstitial. The supercell has 136 atoms, and its images lie 11.1 Å apart. There, at one mean-value k-point, away from Γ, VASP relaxed 616 defect structures with PBEsol, and then, with r²SCAN+rVV10, each defect's best at each charge that it held. A relaxation stops, often at its first step in the second functional, once it is predicted to gain under 4 meV more in the first or 8 meV in the second, and that gain is counted. One that runs out of steps may have up to 50 meV left. The size correction (after Kumagai and Oba) uses a static permittivity of 4.5 to 5.1 by axis.", "Aligned by the mean electrostatic potential, HSE06's valence-band top lies 0.61 eV below r²SCAN+rVV10's, and its conduction-band bottom 0.35 eV above r²SCAN+rVV10's, whose gap is 2.59 eV with the supercell's settings. These values leave out spin–orbit coupling, which narrows the ground state's gap by 0.08 eV. HSE06 can make a gap this wide too narrow, and both limits too hopeful. In our tests the limits were up to 0.7 eV too hopeful in main-group oxides and nitrides, and the gaps fell shortest in salts, while those of titanates and a tantalate were about right. The chemical potentials are bounded by the crystal's competing phases, calculated in our DFT code with r²SCAN+rVV10 at 0 K, and by H₂ and N₂ at 1000 K and 1 bar, with free energies from CODATA and the NIST-JANAF tables. Any lower form of its own formula is ignored. These energies put the crystal 210 meV per atom above its competing phases of other formulas, so it is taken as level with them, which narrows the chemical potentials' range or fixes them. No growth is in equilibrium with so unstable a crystal. Its own atoms' chemical potentials are on average 0.21 eV higher than those that are used, and one element's may be many times that, which could shift a limit either way.", "p-type limit: not settled, since a calculation gave no energy for the N vacancy (+) and I on N (4+), which might pin first. The structures that did settle put it at −0.02 eV or more, counted from the valence-band top into the gap. Only with the Fermi level at that value would H on Se (+) cost nothing. This is with chemical potentials, counted from the elements at 0 K, of −0.26 eV for Cu, 0.00 eV for C, −0.49 eV for N, −0.32 eV for H, −0.12 eV for Se and −1.22 eV for I, in equilibrium with elemental C, solid CuSe from our own calculations, solid NH₃ from the Materials Project, solid NH₄I from the Materials Project, solid CH₄ from the Materials Project and solid (NH₄)₂Se₅ (structure by analogy). By these energies the crystal can't form from H₂ and N₂ at 1000 K and 1 bar (−0.71 eV for H and −1.03 eV for N), so the growth that needs the least of those gases is taken, whether or not it is the best. For p-type doping it is usually the worst. The limit depends on how stable solid (NH₄)₂Se₅ really is, for which only a predicted structure was used.", "In that growth, with the Fermi level at the valence-band top, the formation energies, in the order in which the donors would pin it, are 0.02 eV for H on Se (+), 0.05 eV for the I vacancy (+), 0.59 eV for interstitial H (+), 0.65 eV for interstitial Cu (+), 1.15 eV for Se on H (+), 1.23 eV for Se on Cu (+), 1.31 eV for N on C (+), 1.45 eV for Cu on Se (+), 1.71 eV for H on C (+), 1.79 eV for I on Se (+), 4.92 eV for C on Cu (2+, spin 1/2), 2.50 eV for Se on N (+), 2.52 eV for interstitial I (+), 3.16 eV for N on I (+, spin 1/2), 3.76 eV for N on Cu (+, spin 1/2), 3.92 eV for C on I (+), 4.00 eV for C on H (+), 4.50 eV for C on Cu (+), 4.51 eV for interstitial N (+, spin 1) and 4.94 eV for I on C (+). Where a defect costs more at a greater charge, by these energies it never takes that charge with the Fermi level in the gap. For the H vacancy (+), a lower form of interstitial N (+, spin 1), Cu on C (+), Cu on I (2+), a lower form of H on C (+), Se on C (2+), a lower form of I on C (+) and I on N (2+) there is only a rough estimate from PBEsol, by which each would pin the Fermi level later. H on Se (+) has 1 C at 1.08 Å, where Se had 1 C at 1.86 Å, and lies 0.7 Å off the site, and 2 Cu atoms have moved 0.7 to 0.8 Å away from the defect's site.", "n-type limit: not settled, since a calculation gave no energy for the C₁₀N₄H₁₄Se₂ vacancy (4−) and the whole cell rearranged around the C₁₀N₄H₁₄Se₂ vacancy (2−), which might pin first. The structures that did settle put it at 2.43 eV or more, counted from the conduction-band bottom into the gap. With the Fermi level at that value, the Cu vacancy (−) costs nothing. This is with chemical potentials, counted from the elements at 0 K, of −0.16 eV for Cu, 0.00 eV for C, −0.49 eV for N, −0.32 eV for H, −0.22 eV for Se and −1.22 eV for I, in equilibrium with elemental C, solid CuSe from our own calculations, solid NH₃ from the Materials Project, solid NH₄I from the Materials Project, solid CH₄ from the Materials Project and solid Cu₃Se₂ from the Materials Project. By these energies the crystal can't form from H₂ and N₂ at 1000 K and 1 bar (−0.71 eV for H and −1.03 eV for N), so the growth that needs the least of those gases is taken, whether or not it is the best. For p-type doping it is usually the worst. The limit depends on how stable solid CuSe really is, for which only a predicted structure was used.", "In that growth, with the Fermi level at the conduction-band bottom, the formation energies, in the order in which the acceptors would pin it, are −2.43 eV for the Cu vacancy (−), −2.07 eV for C on N (−), −2.05 eV for Se on I (−), −0.78 eV for Se on H (−), −0.76 eV for interstitial H (−), −1.42 eV for H on C (2−, spin 1/2), −0.71 eV for N on Se (−), −0.68 eV for Se on Cu (−), −0.59 eV for H on C (−), −0.55 eV for H on Se (−), −0.95 eV for H on Cu (2−), −0.94 eV for Cu on C (2−, spin 1/2), −0.47 eV for Cu on C (−), −0.18 eV for N on H (2−), −0.03 eV for the H vacancy (−), 0.14 eV for Se on C (2−), 0.58 eV for interstitial Se (2−), 0.66 eV for C on Se (2−), 0.33 eV for the N vacancy (−), 0.82 eV for interstitial C (2−), 0.66 eV for N on H (−, spin 1/2), 1.35 eV for N on C (2−, spin 1/2), 0.75 eV for I on Se (−), 1.62 eV for C on H (2−, spin 1/2), 1.75 eV for Cu on N (2−), 1.76 eV for N on I (2−), 1.81 eV for N on Cu (2−), 0.95 eV for C on Se (−, spin 1/2), 2.85 eV for Cu on N (3−, spin 1/2), 0.97 eV for interstitial I (−), 0.98 eV for the I vacancy (−), 1.00 eV for N on C (−), 3.06 eV for Cu on C (3−), 1.03 eV for Se on C (−, spin 1/2), 1.12 eV for interstitial C (−, spin 1/2), 2.25 eV for C on Cu (2−, spin 1/2), 2.28 eV for H on N (2−), 1.30 eV for interstitial N (−), 4.33 eV for interstitial N (3−), 4.60 eV for C on I (3−), 3.42 eV for Cu on I (2−), 1.77 eV for interstitial Cu (−), 1.77 eV for Cu on Se (−), 3.63 eV for C on I (2−, spin 1/2), 2.04 eV for N on I (−, spin 1/2), 2.05 eV for Se on N (−), 2.13 eV for I on C (−), 2.21 eV for C on H (−), 2.29 eV for Cu on I (−, spin 1/2), 2.59 eV for Cu on N (−, spin 1/2) and 3.90 eV for C on I (−). Where a defect costs more at a greater charge, by these energies it never takes that charge with the Fermi level in the gap. For the Cu vacancy (3−), the C vacancy (2−), the C vacancy (4−), the N vacancy (3−), the H vacancy (3−), the Se vacancy (2−), the Se vacancy (4−), the Se vacancy (6−), the I vacancy (3−), the C₁₀N₄H₁₄Se₂ vacancy (6−), the C₁₀N₄H₁₄Se₂ vacancy (8−), interstitial Cu (3−), a lower form of interstitial C (2−), interstitial C (4−), a lower form of interstitial N (−), a lower form of interstitial N (3−), interstitial N (2−), interstitial H (3−), interstitial Se (4−), interstitial I (3−), a lower form of Cu on C (−), a lower form of Cu on C (3−), Cu on N (4−), Cu on H (2−), Cu on H (4−), a lower form of Cu on Se (−), Cu on Se (3−), Cu on Se (5−), Cu on I (4−), C on Cu (−), C on N (3−), C on H (3−), C on Se (4−), N on Cu (4−), a lower form of N on C (−), N on C (3−), N on C (5−), N on C (7−), N on H (4−), N on Se (3−), N on Se (5−), N on Se (7−), N on I (4−), a lower form of H on Cu (2−), H on Cu (4−), a lower form of H on C (−), H on C (3−), a lower form of H on N (2−), H on N (4−), H on Se (3−), H on Se (5−), H on I (2−), H on I (4−), Se on Cu (3−), Se on C (4−), a lower form of Se on N (−), Se on N (3−), Se on H (3−), Se on I (3−), I on Cu (2−), I on Cu (4−), a lower form of I on C (−), I on C (3−), I on C (5−), I on N (2−), I on N (4−), I on H (2−), I on H (4−), I on Se (3−), I on Se (5−) and I on Se (7−) there is only a rough estimate from PBEsol, by which each would pin the Fermi level later. Around the Cu vacancy (−), its 2 nearest Se (at first 2.48 to 2.52 Å away) move about 0.1 Å outwards, its 2 nearest I (at first 2.63 Å away) move about 0.1 Å outwards, its 3 nearest H (at first 2.73 to 2.91 Å away) move about 0.05 Å inwards, and its nearest Cu (at first 2.85 Å away) moves by under 0.05 Å on average.", "The Cu vacancy (+), the C vacancy (2+), the C vacancy (+), the N vacancy (3+), the N vacancy (2+), the H vacancy (3+), the H vacancy (2+), the Se vacancy (2+), the Se vacancy (+), the I vacancy (3+), the I vacancy (2+), the C₁₀N₄H₁₄Se₂ vacancy (2+), the C₁₀N₄H₁₄Se₂ vacancy (+), interstitial Cu (3+), interstitial Cu (2+), interstitial C (2+), interstitial C (4+), interstitial C (+), interstitial N (3+), interstitial H (3+), interstitial H (2+), interstitial Se (2+), interstitial I (3+), interstitial I (2+), Cu on C (3+), Cu on C (2+), Cu on N (2+), Cu on N (+), Cu on H (2+), Cu on H (+), Cu on Se (3+), Cu on Se (2+), Cu on I (4+), C on Cu (3+), C on N (+), C on H (3+), C on H (2+), C on Se (2+), C on Se (+), C on I (3+), N on Cu (2+), N on C (3+), N on C (2+), N on H (2+), N on H (+), N on Se (+), N on I (2+), H on Cu (2+), H on Cu (+), H on C (3+), H on C (2+), H on N (2+), H on N (+), H on Se (3+), H on Se (2+), H on I (2+), H on I (+), Se on Cu (3+), Se on Cu (2+), Se on C (4+), Se on C (3+), Se on N (3+), Se on N (2+), Se on H (3+), Se on H (2+), Se on I (+), I on Cu (2+), I on Cu (+), I on C (3+), I on C (2+), I on H (2+), I on H (+), I on Se (3+) and I on Se (2+) are left out, since each doesn't hold that charge here, and takes electrons from the valence band or from distant atoms. C on Cu (3−) is left out, since it doesn't hold that charge here, and gives electrons to the conduction band or to distant atoms. Interstitial C (3+), interstitial N (2+), interstitial Se (+), Cu on I (3+), C on I (2+), the N vacancy (2−), interstitial Se (−), N on Cu (−), H on Cu (−), H on N (−), Se on Cu (2−), Se on C (3−) and I on C (2−) are left out, since each gave no energy, so a limit may in truth lie deeper in the gap. Whether a defect holds a charge was tested only in PBEsol or r²SCAN, so a state that is left out might be held with the Fermi level between r²SCAN's band edge and HSE06's. One of the runs for each of interstitial C (4+), interstitial N (+, spin 1), interstitial Se (2+), Cu on C (+), Cu on N (2+), Cu on I (2+), Cu on I (4+), C on H (3+), N on H (2+), N on I (2+), H on C (+), H on N (2+), Se on C (2+), Se on C (4+), I on C (+), I on C (3+), the Cu vacancy (3−), interstitial Cu (3−), interstitial C (2−), interstitial C (4−), interstitial N (−), interstitial H (3−), interstitial Se (4−), Cu on C (−), Cu on C (3−), Cu on C (2−, spin 1/2), Cu on N (2−), Cu on N (4−), Cu on H (4−), Cu on Se (3−), C on Cu (−), C on Cu (3−), C on H (3−), C on Se (4−), C on I (2−, spin 1/2), N on Cu (4−), N on C (3−), N on C (5−), N on H (2−), N on H (4−), H on Cu (4−), H on C (−), H on C (3−), H on N (4−), H on I (2−), H on I (4−), Se on C (2−), Se on C (4−), Se on N (3−), Se on I (3−), I on Cu (4−), I on C (−), I on C (3−), I on C (5−), I on N (2−), I on N (4−) and I on Se (7−) gave no usable energy, so a cheaper form may have been missed. A hole or an electron in a wide orbital that is made of a band's own states is taken to move with that band's edge from r²SCAN to HSE06. The formation energies above include that change, which is 0.35 eV for Cu on N (3−, spin 1/2) and 0.71 eV for Cu on I (2−)."]}, "run_times": {"this_property": ["Our DFT code, r²SCAN single point, 2 runs (68 atoms): 11 s (12 k-points) and 23 s (48 k-points) on 16 vCPUs (AMD EPYC).", "Our DFT code, r²SCAN single point with band energies, 4 runs (68 atoms): from 15 s (12 k-points, bands at 17 k-points) to 41 s (12 k-points, bands at 63 k-points) on 16 vCPUs (AMD EPYC), summing to 98 s.", "Our DFT code, HSE06 single point with band energies (68 atoms, 12 k-points, bands at 2 k-points): 5.5 min on 32 vCPUs (AMD EPYC).", "Our DFT code, r²SCAN DFPT Γ-point phonons, permittivity and Born charges with their ground state (68 atoms, 24 k-points, further k-points of its own for the field's response): 7.0 min on 16 vCPUs (AMD EPYC).", "pydefect, finite-size charge corrections, 611 runs: 2 to 6 s each on 4 vCPUs, summing to 25 min.", "Its runs, timed or not, include those on the perfect crystal, and any on an element, but not those behind its hull of competing phases."]}}